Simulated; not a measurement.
{"formula": "CaLaPd4Si4", "space_group": "P4/mmm", "property": "plasma frequency and Fermi velocity", "method": {"name": "r²SCAN", "program": "The DFT code and BoltzTraP2 26.3.1", "known_error": "In our tests on 28 metals, its plasma frequencies missed the measured ones by 13% in the median and were mostly too high, most of all in the magnets Fe and FeSn, at 1.7 and 2.6 times the measured."}, "notes": ["BoltzTraP2 interpolated the bands from 4807 irreducible k-points. The sums over the Fermi surface are at 300 K, without spin–orbit coupling. The plasma frequency is Drude's, unscreened. All electrons are taken to have one mean free path λ, which isn't calculated. Correlations that make electrons heavier are left out."], "structure": {"cell": {"a": 4.254, "c": 9.871}, "sites": [["Ca", "1a", 0, 0, 0], ["La", "1d", 0.5, 0.5, 0.5], ["Pd", "4i", 0, 0.5, 0.2447], ["Si", "2g", 0, 0, 0.3768], ["Si", "2h", 0.5, 0.5, 0.1214]], "relaxed_in": "r²SCAN", "starting_structure": "a calculated one, made by putting other elements into a structure from the Materials Project or the Crystallography Open Database and relaxing it with the learned potential PET-OMat"}, "values": {"plasma_frequency_eV": 4.76, "rms_fermi_velocity_1e5_m_per_s": 5.44, "resistivity_times_mean_free_path_1e-16_ohm_m2": 12.5, "lowest_plasma_frequency_eV": 4.55, "highest_plasma_frequency_eV": 5.16, "resistivity_times_mean_free_path_along_best_axis_1e-16_ohm_m2": 12.0, "resistivity_times_mean_free_path_along_worst_axis_1e-16_ohm_m2": 12.8}, "ground_state": {"method": "r²SCAN", "program": "dft", "energy_above_hull_meV_per_atom": 3, "magnetic_order": "none"}, "notes_on_the_results": {"notes": ["The plasma frequency is 4.55 eV in the ab plane and 5.16 along c, with a root mean square of 4.76. On their own k-mesh, these sums have 0.52 states per eV and atom at the Fermi level.", "The resistivity times λ is 12.8 × 10⁻¹⁶ Ω m² in the ab plane and 12.0 along c, with a harmonic mean of 12.5."]}, "run_times": {"this_property": ["r²SCAN single point with band energies (10 atoms, 256 k-points, bands at 50 k-points): 15 s on 4 vCPUs (AMD EPYC).", "r²SCAN single point with band energies, 14 runs (10 atoms, 256 k-points): from 10 s (bands at 288 k-points) to 28 s (bands at 1,202 k-points) on 16 vCPUs (AMD EPYC), summing to 4.3 min.", "BoltzTraP2, band interpolation and Boltzmann transport, 5 runs (10 atoms, 7 bands): from 5 s (50 irreducible k-points) to 23 s (1,792 irreducible k-points) on 4 vCPUs (Intel Xeon), summing to 48 s.", "BoltzTraP2, band interpolation and Boltzmann transport (10 atoms, 7 bands, 4,807 irreducible k-points): 95 s on 32 vCPUs (AMD EPYC).", "Together these used 2.1 vCPU-hours."]}}